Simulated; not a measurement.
{"formula": "Ag2BeSnS4", "space_group": "I-4", "property": "surface energy and band edges", "of": {"face": "(2 1 3)", "terminations": ["S, with Ag at 0.11 Å beneath it as cut", "Ag, with S at 0.18 Å beneath it as cut"]}, "method": {"name": "r²SCAN on a slab", "program": "dft"}, "notes": ["The cut breaks 6.1 Ag–S (2.55 to 2.57 Å), 2.4 Be–S (2.12 Å) and 1.2 Sn–S (2.42 Å) bonds per nm², for the two new faces together.", "The slab's two sides differ, so its energy and stress are their means, and any pair of numbers is in the order of the terminations.", "The slab is bare and stoichiometric. A learned potential (PET-OMat) chose its cut.", "The values leave out spin–orbit coupling.", "The remaining notes are on the crystal's structure and ground state.", "r²SCAN puts Cu's and Ag's filled d levels too high, so such a compound's gap is typically 0.6 to 1.1 eV too narrow, and can close."], "caution": "Some of these results are doubtful; see the notes after them.", "values": {"mean_surface_energy_J_per_m2": null, "ionisation_energy_eV": null, "electron_affinity_eV": null}, "structure": {"cell": {"a": 5.734, "c": 10.32}, "sites": [["Ag", "2a", 0, 0, 0], ["Ag", "2c", 0, 0.5, 0.25], ["Be", "2b", 0, 0, 0.5], ["Sn", "2d", 0, 0.5, 0.75], ["S", "8g", 0.2079, 0.2273, 0.6133]], "relaxed_in": "r²SCAN", "starting_structure": "a calculated one from the Alexandria database", "slab": {"atoms": 64, "thickness_A": 16.4, "surface_cell": {"a": 6.56, "b": 12.82, "gamma": 78.7}}}, "ground_state": {"method": "r²SCAN", "program": "dft", "energy_above_hull_meV_per_atom": 2, "magnetic_order": "none"}, "notes_on_the_results": {"notes": ["As cut, the slab has an electric field inside, from a polar cut or from charge that passes between its sides, and it wasn't relaxed. Another termination of this face needn't have one. Such a field tilts a slab's levels, and makes its energy depend on its thickness. So its figures are unreliable, and none is given as a value."], "on_the_method": {"known_error": "None applies, since it gives no value."}}, "run_times": {"this_property": ["The learned potential PET-OMat, first guess at the structure, which DFT may not use (8 atoms): 12 s on 4 vCPUs (AMD EPYC).", "The learned potential PET-OMat, screening and relaxations of candidate slabs, 6 runs (at most 128 atoms): from 66 s (1 face) to 9.2 min (14 faces) on 16 vCPUs, summing to 17 min.", "r²SCAN single point, 35 runs: from 15 s (32 atoms, 6 k-points, cell with vacuum) to 16 min (96 atoms, 35 k-points, cell with vacuum) on 16 vCPUs, summing to 80 min.", "r²SCAN single point, 12 runs: from 11 s (8 atoms, 96 k-points) to 52 s (32 atoms, 8 k-points, cell with vacuum) on 4 vCPUs (Intel Xeon), summing to 5.1 min.", "r²SCAN relaxation in a fixed cell, 6 runs (cell with vacuum): from 22 s (48 atoms, 6 k-points, 6 steps) to 75 s (48 atoms, 12 k-points, 7 steps) on 16 vCPUs, summing to 4.6 min.", "r²SCAN single point with band energies, 3 runs (48 atoms, cell with vacuum): from 89 s to 2.1 min (both of those: 15 k-points, bands at 22 k-points) on 16 vCPUs (Intel Xeon), summing to 5.2 min.", "r²SCAN single point with band energies, 2 runs (8 atoms, bands at 1 k-point): 9 s (5×5×5 k-mesh) and 10 s (4×4×4 k-mesh) on 4 vCPUs (Intel Xeon).", "HSE06 single point with band energies (8 atoms, 5×5×5 k-mesh, bands at 3 k-points): 51 s on 16 vCPUs (Intel Xeon).", "HSE06 single point, 3 runs (32 atoms, 6 k-points, cell with vacuum): 2.5 to 3.1 min each on 16 vCPUs (Intel Xeon), summing to 8.2 min.", "Together these used 31 vCPU-hours.", "These runs were for 11 cuts of its faces together."]}}